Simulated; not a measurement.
{"formula": "BaInF5", "space_group": "C2/c", "property": "relaxed structure and formation energy", "method": {"name": "r²SCAN", "program": "dft", "known_error": "On oxides and halides in our tests, it missed measured formation enthalpies by 0.07 eV per atom and volumes by 1% on average. Its competing phases and elements may have used any of our builds. Put on one zero, their energies agreed within 0.13 meV per atom in nine of ten, but about one magnetic run in fifty ended in another state."}, "notes": ["A learned potential took the relaxation's first steps, and DFT finished it. No distortion of lower symmetry was looked for, except any that an order of spins or orbitals brings, so the crystal may be unstable against one.", "The hull is built from a list of measured and predicted phases of these elements, in the same method. Most of those were relaxed by a learned potential and then loosely by DFT, which in a few left the potential's cell as it was.", "A label such as F1 counts that element's sites, in the structure's order.", "The formation energy is relative to bcc Ba, tetragonal In and F₂ molecules.", "The gap of a halide in r²SCAN is typically 25 to 35% too narrow, by our tests."], "values": {"formation_energy_eV_per_atom": -3.384, "energy_above_hull_meV_per_atom": 69, "cohesive_energy_eV_per_atom": 4.65, "band_gap_eV": 6.0, "gap_is_direct": true, "least_direct_gap_eV": 6.0, "density_g_per_cm3": 4.15, "volume_Å3_per_atom": 19.85, "magnetic_order": "none", "dimensions_of_bonding": 3, "is_polar": false, "nearest_neighbours_Å": {"In–F": 2.02, "Ba–F": 2.54}, "neighbours": {"Ba": "7 F at 2.54 to 2.82 Å [distorted BaF₇ pentagonal bipyramid]", "In": "6 F (2 at 2.02, 2 at 2.09 and 2 at 2.16 Å) [InF₆ octahedron, angles 84 to 96°]", "F1": "2 In at 2.16 Å (154° apart) and 1 Ba at 2.82 Å", "F2": "1 In at 2.09 Å and 2 Ba at 2.63 and 2.67 Å", "F3": "1 In at 2.02 Å and 1 Ba at 2.54 Å"}, "shortest_distances_of_other_pairs_Å": {"Ba–In": 3.92}, "lowest_mixture_of_other_formulas": [{"formula": "Ba3In2F12", "space_group": "P4/mbm", "share_of_atoms": 0.607, "formation_energy_eV_per_atom": -3.603, "structure_is_from": "the Materials Project"}, {"formula": "BaIn2F8", "space_group": "C2/m", "share_of_atoms": 0.393, "formation_energy_eV_per_atom": -3.22, "structure_is_from": "Alexandria"}], "energy_above_that_mixture_meV_per_atom": 69}, "structure": {"cell": {"a": 10.047, "b": 7.243, "c": 8.423, "beta": 114.93}, "sites": [["Ba", "4e", 0, 0.4564, 0.25], ["In", "4a", 0, 0, 0], ["F", "4e", 0, 0.0667, 0.25], ["F", "8f", 0.0086, 0.2856, 0.9735], ["F", "8f", 0.2218, 0.0152, 0.613]], "relaxed_in": "r²SCAN", "before_relaxation": {"source": "a calculated one from the Alexandria database", "space_group": "C2/c", "cell": {"a": 9.97, "b": 7.29, "c": 8.565, "beta": 112.9}, "sites": [["Ba", "4e", 0, 0.4563, 0.25], ["In", "4a", 0, 0, 0], ["F", "4e", 0, 0.0683, 0.25], ["F", "8f", 0.0111, 0.2876, 0.9742], ["F", "8f", 0.2222, 0.0189, 0.6064]]}}, "notes_on_the_results": {"notes": ["Through its 7 F, Ba shares edges with 2 Ba and 2 In, and corners with 4 In. Through its 6 F, In shares edges with 2 Ba, and corners with 4 Ba and 2 In (In–F–In 154°).", "Another structure of this formula, one from the Materials Project in space group P2_1/c, lies 48 meV per atom below the crystal. That structure has a formation energy of −3.432 eV per atom and 16.2 Å³ per atom, and is listed with 56 atoms in its primitive cell. On its own mesh of k-points, that structure's gap is 5.8 eV in r²SCAN.", "No moments survive from a start with parallel spins.", "The band gap is direct, at Γ."]}, "run_times": {"relaxation_and_ground_state": ["The learned potential PET-MAD, first guess at the structure, which DFT may not use (14 atoms): 15 s on 4 vCPUs (AMD EPYC).", "r²SCAN single point, 2 runs (14 atoms): 17 s (45 k-points, spin-polarised) and 19 s (144 k-points) on 4 vCPUs (AMD EPYC).", "r²SCAN relaxation (14 atoms, 45 k-points, 5 steps): 7 s on 16 vCPUs (AMD EPYC).", "r²SCAN single point with band energies (14 atoms, 45 k-points, bands at 86 k-points): 11 s on 16 vCPUs (AMD EPYC).", "r²SCAN single point with band energies (14 atoms, 45 k-points, bands at 26 k-points): 17 s on 4 vCPUs (AMD EPYC).", "Together these used 9.3 vCPU-minutes."]}}